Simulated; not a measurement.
{"formula": "MgMn5O8", "space_group": "I-4m2", "property": "effective masses", "method": {"name": "r²SCAN+U without spin–orbit coupling or phonons, as the bare bands' conductivity masses, averaged over each edge's carriers at 300 K", "program": "The DFT code and BoltzTraP2 26.3.1"}, "notes": ["A carrier's mass is the harmonic mean over directions.", "The distance to the next band is the least at one k-point, among the states within 0.1 eV of the edge.", "The masses are averaged over magnetic domains.", "A density-of-states mass is that of one band with both spins which would hold as many carriers.", "The moments are held in their order, which a real crystal may have lost at 300 K. Another order, even of nearly the same energy, can halve or double a heavy mass.", "These masses can depend strongly on the U, and with the same U two codes differed by a quarter in one of our tests. Real carriers in such a crystal may hop as small polarons, which are left out.", "Coordinates of k are in the reciprocal axes of the conventional cell.", "The remaining notes are on the crystal's structure and ground state.", "In our tests on oxides, the gap in r²SCAN with a U missed measured ones by 0.5 eV on average, and was about as often too wide as too narrow.", "r²SCAN+U can choose the wrong magnetic order, or give one to a crystal that really has none."], "caution": "Some of these results are doubtful; see the notes after them.", "values": {"electron_mass_mₑ": 1.4, "electron_masses_by_direction_mₑ": {"in the ab plane": 0.98, "along c": 5.7}, "electron_density_of_states_mass_mₑ": 2.0, "effective_density_of_conduction_states_at_300_K_per_cm3": 6.9e+19, "conduction_bottom_at": "near k = (0.51, 0.49, 0.4)", "distance_to_the_next_conduction_band_of_its_spin_eV": 0.05, "distance_to_the_conduction_bottom_of_the_other_spin_eV": 0.02, "hole_mass_mₑ": 3.7, "hole_masses_by_direction_mₑ": {"in the ab plane": 7.1, "along c": 1.9}, "hole_density_of_states_mass_mₑ": 5.3, "effective_density_of_valence_states_at_300_K_per_cm3": 3e+20, "valence_top_at": "near k = (0.35, 0.35, 0.49)", "distance_to_the_next_valence_band_of_its_spin_eV": 0.02, "distance_to_the_valence_top_of_the_other_spin_eV": 0.24}, "structure": {"cell": {"a": 5.754, "c": 9.415}, "sites": [["Mg", "2a", 0, 0, 0], ["Mn", "2c", 0, 0.5, 0.25], ["Mn", "8i", 0.2512, 0, 0.3757], ["O", "8i", 0.2221, 0, 0.6172], ["O", "8i", 0.2741, 0, 0.129]], "relaxed_in": "r²SCAN+U (U = 1.7 eV on Mn)", "starting_structure": "a calculated one from the Materials Project"}, "ground_state": {"method": "r²SCAN+U", "program": "dft", "energy_above_hull_meV_per_atom": 2, "magnetic_order": "ferrimagnetic", "kind_of_order_is_decided_in_this_method": false}, "notes_on_the_results": {"notes": ["The gap of these bands, 1.43 eV, is well under HSE06's, 2.77, but HSE06 can overstate the gaps of such compounds, so either may be the nearer.", "The remaining notes are on the crystal's structure and ground state.", "The magnetic order is undecided, since most of the net moment is that of Mn spins, alone or in chains or layers, on which the other spins' couplings largely cancel, and no order was obtained that differs only in that these alternate.", "In its magnetic order, a distortion strains the crystal by up to 0.4% and shifts atoms by up to 0.01 Å, which is averaged out in the structure that is given."], "on_the_method": {"known_error": "We have no test on magnets or on bands as narrow as its holes', whose masses depend strongly on the functional and the U, and whose real carriers often hop as small polarons."}}, "run_times": {"this_property": ["r²SCAN+U single point with band energies, 6 runs (14 atoms, 256 k-points, spin-polarised): from 17 s (bands at 2 k-points) to 45 s (bands at 320 k-points) on 16 vCPUs, summing to 3.5 min.", "BoltzTraP2, band interpolation and Boltzmann transport (14 atoms, 8 bands, 586 irreducible k-points): 10 s on 4 vCPUs (Intel Xeon).", "Together these used 57 vCPU-minutes."]}}